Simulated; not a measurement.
{"formula": "AgCdGaTe3", "space_group": "Cm", "property": "band gap's change with temperature", "method": {"name": "the non-adiabatic theory of Allen, Heine and Cardona, with r²SCAN's electrons and harmonic phonons from displaced atoms in a supercell, and a learned potential's thermal expansion", "program": "VASP 6.6.1, with our DFT code for the Born charges, the electronic permittivity and the expansion's effect on the gap; UPET 0.3.1 for the learned potentials; phonopy 4.13.0 to test the phonons; and our own scripts for the force constants, the longest polar waves, Fröhlich's estimate and the expansion", "known_error": "In our tests on tetrahedral group IV, III–V and II–VI semiconductors, 12 slopes near 300 K were typically 12% off measurement, mostly too gentle, and 15 zero-point shifts 40% off (most against the values in Miglio et al., arXiv:2011.12765), mostly too large in size, but other crystals may err far more: in LiH the method missed nearly all of the gap's measured fall from 0 to 300 K."}, "notes": ["Each shift, and each change of the cell, is from the static crystal, whose atoms are at rest. A band edge's shift is positive upward in energy. The edges' wave vectors are the ground state's, and a real or warm crystal may order its valleys otherwise. Excitons, spin–orbit coupling and the phonons' anharmonicity are left out.", "The thermal expansion is by the quasi-harmonic approximation to first order, in the learned potential PET-OMAD, on a structure that the potential relaxed and DFT didn't. Its strains are put on the cell that is given, and DFT gives their effect on the gap.", "Such potentials' expansions are typically 10 to 20% off measurement, and sometimes far more, and they often err on which axis expands more.", "The phonons were calculated in one supercell, of 48 atoms and with one wave vector for its electrons, and interpolated to a mesh of 22×22×14, with a correction for longer polar waves.", "The interpolation has the atoms' dipoles but not their quadrupoles, which overstates the piezoelectric coupling to sound, and can steepen the gap's fall by a few hundredths of a meV/K.", "With Te, spin–orbit coupling can change an edge and its shift.", "The vibrations are calculated without rVV10, in the cell that was relaxed with it.", "The real gap of some compounds of Ag widens with warming. If this is such a crystal, even the slope's sign may be wrong. After our tests, and with our DFT code, this method gave PbTe +0.03 meV/K in all and −0.08 at a fixed lattice, against a measured +0.3 to +0.5 (quoted in arXiv:1809.02643).", "Fröhlich's binding, αħω, is what the field of the polar phonons alone would give a carrier at its band edge, and is only for comparison. Its mass is the square of the mean of √m over directions and over the edge's bands, a polar phonon's energy from the edge.", "The gap at 300 K is the ground state's gap without spin–orbit coupling plus the shift, so it has that gap's error.", "The remaining notes are on the crystal's structure and ground state.", "The ground state's two gaps alone don't show whether spin–orbit coupling has inverted the bands.", "r²SCAN+rVV10 puts Cu's and Ag's filled d levels too high, so such a compound's gap is typically 0.6 to 1.1 eV too narrow, and can close.", "With spin–orbit coupling a gap in r²SCAN+rVV10 is usually too narrow, unless the bands are inverted, so it needn't be nearer the real one than the gap without."], "caution": "Some of these results are doubtful; see the notes after them.", "structure": {"cell": {"a": 14.825, "b": 4.427, "c": 6.43, "beta": 115.76}, "sites": [["Ag", "2a", 0, 0, 0], ["Cd", "2a", 0.3273, 0, 0.3238], ["Ga", "2a", 0.6592, 0, 0.6402], ["Te", "2a", 0.1593, 0, 0.8831], ["Te", "2a", 0.5006, 0, 0.2534], ["Te", "2a", 0.8247, 0, 0.59]], "relaxed_in": "r²SCAN+rVV10", "starting_structure": "a calculated one, made by putting other elements into a structure from the Materials Project or the Crystallography Open Database and relaxing it with the learned potential PET-OMat"}, "values": {"slope_at_300_K_meV_per_K": -0.14, "zero_point_shift_meV": -29, "shift_at_300_K_meV": -58, "change_from_0_to_300_K_meV": -29, "band_gap_at_300_K_in_r²SCAN+rVV10_eV": 0.24, "by_vibrations_at_a_fixed_lattice": {"slope_at_300_K_meV_per_K": -0.09, "zero_point_shift_meV": -21, "shift_at_300_K_meV": -41}, "by_thermal_expansion": {"slope_at_300_K_meV_per_K": -0.05, "zero_point_shift_meV": -8, "shift_at_300_K_meV": -17}, "valence_edge_at_a_fixed_lattice": {"at": "Γ", "slope_at_300_K_meV_per_K": -0.01, "zero_point_shift_meV": 10, "shift_at_300_K_meV": 5}, "conduction_edge_at_a_fixed_lattice": {"at": "Γ", "slope_at_300_K_meV_per_K": -0.1, "zero_point_shift_meV": -11, "shift_at_300_K_meV": -36}, "frohlich_coupling": {"hole": 0.33, "electron": 0.15}, "frohlich_binding_meV": {"hole": 7, "electron": 3}, "frohlich_mass_m_e": {"hole": 0.34, "electron": 0.072}, "mean_electronic_permittivity": 9.7, "mean_static_permittivity": 12.4, "mean_polar_phonon_meV": 21, "mean_phonon_meV": 14, "rms_displacement_along_one_axis_pm": {"Ga": {"0 K": 4.8, "300 K": 13.2}, "Ag": {"0 K": 5.4, "300 K": 18.3}, "Cd": {"0 K": 5.0, "300 K": 16.3}, "Te": {"0 K": 4.3, "300 K": 13.6}}, "volume_change_in_a_learned_potential_percent": {"0 K": 0.35, "300 K": 0.78}, "axes_change_at_300_K_in_a_learned_potential_percent": {"a": 0.21, "b": 0.07, "c": 0.83}}, "ground_state": {"method": "r²SCAN+rVV10", "program": "our DFT code", "energy_above_hull_meV_per_atom": 22, "band_gap_eV": 0.3, "band_gap_with_spin_orbit_eV": 0.2, "magnetic_order": "none"}, "notes_on_the_results": {"notes": ["A second learned potential, PET-MAD, gives its own expansion, likewise of a structure that it relaxed, which moves the gap by −7 meV at 0 K and −13 meV at 300 K, with a slope of −0.038 meV/K.", "Halving that mesh moves the shifts at 0 and 300 K by 8 and 2 meV, and the slope by 0.03 meV/K.", "Another valley lies close to the valence edge, and may shift differently.", "The gap is narrower than any on which the supercell's one wave vector has been tested, so that may screen the vibrations wrongly.", "Ag moves so far that anharmonicity, which is left out, probably matters at 300 K.", "In VASP's runs for the vibrations, the gap between the wave vectors of the ground state's edges is 0.30 eV before any shift."]}, "run_times": {"this_property": ["Our DFT code, r²SCAN single point (6 atoms, 192 k-points): 17 s on 4 vCPUs (AMD EPYC).", "Our DFT code, r²SCAN DFPT permittivity and Born charges with their ground state (6 atoms, 192 k-points, further k-points of its own for the field's response): 4.8 min on 4 vCPUs (Intel Xeon 6975P-C).", "The learned potential PET-OMAD, relaxation, and quasi-harmonic phonons in supercells (6-atom unit cell): 2.1 min on 4 vCPUs (AMD EPYC).", "Our DFT code, r²SCAN+rVV10 single point, 7 runs (6 atoms, 192 k-points): 18 to 20 s each on 4 vCPUs (AMD EPYC), summing to 2.2 min.", "Our DFT code, r²SCAN+rVV10 single point with band energies, 7 runs (6 atoms, 135 k-points, bands at 164 k-points): 12 to 15 s each on 16 vCPUs (AMD EPYC), summing to 93 s.", "Our DFT code, r²SCAN+rVV10 single point with band energies, 3 runs (6 atoms, 135 k-points): from 13 s to 15 s (both of those: bands at 22 k-points) on 4 vCPUs (AMD EPYC), summing to 42 s.", "The learned potential PET-MAD, relaxation, and quasi-harmonic phonons in supercells (6-atom unit cell): 2.5 min on 4 vCPUs (AMD EPYC)."]}}